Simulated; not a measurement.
{"formula": "BaCaSi4", "space_group": "Pbam", "property": "optical response and colour of a metal", "method": {"name": "r²SCAN", "program": "dft", "known_error": "In our tests on 21 metals, its reflectance near 633 nm missed the measured one by 4 percentage points in the median, but by 19 to 28 in copper, TiN and AuAl₂, and in an earlier test by 38 in VN."}, "notes": ["The spectrum is that of independent particles, without local fields or spin–orbit coupling. The free electrons' damping isn't calculated, but taken as 0.1 eV. The transitions between bands are smeared by 0.1 eV, and their lifetimes, which would smooth peaks and dips, are left out.", "A reflectance is a flat surface's at normal incidence, and the colour is that of its mirror reflection in daylight. They and ε are means over polarisations. The film is free-standing and has that mean ε, and the sunlight is AM1.5G. The sphere is far smaller than the wavelength, and a value for a range is a mean over photon energy. The dip is the lowest clear local minimum from 390 to 750 nm, and its place is only rough.", "The lowest plasmon is taken as the first energy at which ε₁ rises through zero with an ε₂ under 2, or under 5 if that zero is sharp. The strongest peak of energy loss can lie far higher. Over 8 eV ε₁ often grazes zero, so the plasmon can be many eV wide, and another zero could have counted. Its energy hasn't been tested against measurement."], "structure": {"cell": {"a": 8.029, "b": 15.123, "c": 4.693}, "sites": [["Ba", "4g", 0.1172, 0.1486, 0], ["Ca", "4g", 0.1263, 0.4109, 0], ["Si", "4h", 0.0377, 0.6957, 0.5], ["Si", "4h", 0.1226, 0.5448, 0.5], ["Si", "4h", 0.128, 0.9571, 0.5], ["Si", "4h", 0.2372, 0.8083, 0.5]], "relaxed_in": "r²SCAN", "starting_structure": "a calculated one from the Alexandria database"}, "values": {"unscreened_plasma_energy_of_free_electrons_eV": 2.68, "least_unscreened_plasma_energy_over_polarisations_eV": 1.88, "polarisation_of_plasmon_and_onset": "along a", "lowest_plasmon_eV": 12.53, "interband_onset_eV": null, "reflectance_percent": {"450 nm": 41, "550 nm": 45, "633 nm": 45, "650 nm": 46}, "permittivity_at_633_nm": {"ε1": -3.7, "ε2": 11}, "dip_in_reflectance": {"wavelength_nm": 420, "reflectance_percent": 35}, "interband_ε2": {"0.5 eV": 75, "0.75 eV": 62, "1 eV": 44, "1.25 eV": 24, "1.5 eV": 14, "2 eV": 11, "3 eV": 7.8, "5 eV": 6.7}, "plasmonic_quality_−ε1/ε2_at_633_nm": 0.34, "colour_CIELAB": {"L*": 73, "a*": -3, "b*": 5, "C*": 6}, "sunlight_absorbed_by_an_opaque_piece_percent": 43, "daylight_through_a_10_nm_film_percent": 40, "width_of_hyperbolic_range_eV": 0.0, "absorption_of_a_small_sphere_in_water_um2_per_um3": {"400 to 700 nm": 19, "700 to 1350 nm": 8.6}, "mean_interband_ε2_from_800_to_2500_nm": 42}, "ground_state": {"method": "r²SCAN", "program": "dft", "energy_above_hull_meV_per_atom": 102, "magnetic_order": "none"}, "notes_on_the_results": {"notes": ["The free electrons' plasma energy is 2.68 eV (3.2 along a, 2.8 along b and 1.9 along c). The plasmon is given for light polarised along a, where the crystal conducts best. That polarisation's ε₁ first rises through zero at 0.67 eV, but with an ε₂ of 85 that is too damped to count as a plasmon. The lowest zero that is sharp, or has little loss, is the plasmon at 12.53 eV.", "Up to 8 eV, the mean ε₂ of the transitions between bands has a local peak of 11 at 3.6 eV. For light polarised along a, the ε₂ of the transitions between bands is already over 1 at 0.3 eV, the lowest energy that is looked at, so no onset is given. A clear window, in which it stays under 1 just above the plasmon, is looked for only where the plasmon lies under 5 eV.", "At 633 nm, by axis, ε is −10 + 16i along a, −2.7 + 13i along b and 1.7 + 3.4i along c. Depending on the polarisation, it reflects 65% along a, 52% along b and 18% along c, a contrast of 47 points.", "Between 0.5 and 5 eV, a small sphere of it in water absorbs with its most prominent peak at 2.82 eV, where its cross-section for each volume is 28 μm² per μm³ and ε is −3.7 + 7.3i for the polarisation that absorbs most. By 5 eV that cross-section has risen further, to 71. The sphere's plasmon needs ε₁ near −3.5 and a small ε₂.", "From 3.43 eV to 6.15 eV, ε₁ is negative for one polarisation and positive for another, and that is the widest of several such stretches. But to count as hyperbolic it has to be larger in size than ε₂ in both, and no such range is 0.05 eV wide. Within that stretch it comes nearest at 4.40 eV, where ε is −4.3 + 8.6i along a, −5.9 + 10i along b and 4.6 + 7.9i along c."]}, "run_times": {"this_property": ["r²SCAN single point with independent-particle optics (24 atoms, 112 k-points, 56-point k-mesh for the optics, 272 bands, k·p interpolation between the k-points): 81 s on 16 vCPUs (AMD EPYC)."]}}